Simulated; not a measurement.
{"formula": "La3TiSb5", "space_group": "P6_3/mcm", "property": "surface energy and work function", "of": {"face": "(1 0 -1 0)", "termination": "La, with Sb at 0.40 Å beneath it as cut"}, "method": {"name": "r²SCAN+rVV10 on a slab", "program": "dft", "known_error": "In our r²SCAN tests, work functions were 0.2 eV too low on average and up to 0.7 (37 faces of 16 crystals), and five elements' mean surface energies within 21% of measurement; compounds' are untested."}, "notes": ["The surface stress is rough: in our test on one face of a metal, it went from 0.8 to 1.9 N/m with the mesh and the thickness.", "The cut breaks 20.0 La–Sb (3.37 to 3.54 Å) and 6.7 La–La (3.87 Å) bonds per nm², for the two new faces together.", "The slab is bare and stoichiometric. A learned potential (PET-OMat) chose its cut and starting positions, from which r²SCAN+rVV10 relaxed it. A reconstruction may have been missed, and no other thickness was tried.", "The values leave out spin–orbit coupling."], "caution": "Some of these results are doubtful; see the notes after them.", "structure": {"cell": {"a": 9.566, "c": 6.278}, "sites": [["La", "6g", 0.3819, 0, 0.25], ["Ti", "2b", 0, 0, 0], ["Sb", "4d", "1/3", "2/3", 0], ["Sb", "6g", 0.7518, 0, 0.25]], "relaxed_in": "r²SCAN+rVV10", "starting_structure": "a calculated one from the Materials Project", "slab": {"atoms": 36, "thickness_A": 16.6, "surface_cell": {"a": 6.28, "b": 9.57, "gamma": 90.0}}}, "values": {"surface_energy_J_per_m2": 0.76, "work_function_eV": 3.32, "tensile_surface_stress_averaged_over_directions_N_per_m": 0.5, "outer_atoms_move_out_from_slab_middle_A": {"La": -0.24}}, "ground_state": {"method": "r²SCAN+rVV10", "program": "dft", "energy_above_hull_meV_per_atom": 0, "magnetic_order": "none"}, "notes_on_the_results": {"notes": ["The final run, on a finer mesh than the relaxation's, leaves forces of up to 0.10 eV/Å, so the moves are rough."]}, "run_times": {"this_property": ["The learned potential PET-OMat, first guess at the structure, which DFT may not use (18 atoms): 7 s on 4 vCPUs (AMD EPYC).", "The learned potential PET-OMat, screening and relaxations of candidate slabs, 4 runs: from 47 s (at most 112 atoms, 1 face) to 3.0 min (at most 112 atoms, 11 faces) on 16 vCPUs, summing to 7.2 min.", "r²SCAN+rVV10 relaxation in a fixed cell, 5 runs (cell with vacuum): from 53 s (36 atoms, 16 k-points, 7 steps) to 8.9 min (108 atoms, 12 k-points, 6 steps) on 16 vCPUs (AMD EPYC), summing to 21 min.", "r²SCAN+rVV10 single point, 10 runs: from 32 s (18 atoms, 396 k-points) to 6.9 min (108 atoms, 20 k-points, cell with vacuum) on 16 vCPUs (AMD EPYC), summing to 24 min.", "Together these used 14 vCPU-hours.", "These runs were for 5 cuts of its faces together."]}}